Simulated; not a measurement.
{"formula": "C16H17AlBrNS", "space_group": "P-1", "property": "electric field gradients and quadrupole couplings", "method": {"name": "r²SCAN+rVV10", "program": "dft", "known_error": "In our tests on 74 crystals, 83 quadrupole couplings of various elements lay typically 10% from the measured ones, and within 25% four times in five, though small ones can be far off."}, "notes": ["The gradients are for atoms at rest. Vzz is the tensor's principal value of largest size. A coupling is the size of eQVzz/h, for the isotope's tabulated quadrupole moment Q (Stone, IAEA, INDC(NDS)-0833, 2021). A site's number counts its element's sites in the structure's order.", "Our tests had no ²H, and no ¹⁴N in a molecule. Where water or a CH₃, NH₃ or NH₄ group turns, a measured coupling is an average, and can be far smaller.", "The remaining notes are on the crystal's structure and ground state.", "In a crystal of molecules, the gap in r²SCAN+rVV10 was typically 35 to 45% narrower than by G₀W₀ in our tests."], "caution": "Some of these results are doubtful; see the notes after them.", "structure": {"cell": {"a": 9.58, "b": 9.73, "c": 10.137, "alpha": 63.87, "beta": 75.26, "gamma": 64.61}, "sites": [["N", "2i", 0.2319, 0.2383, 0.0553], ["H", "2i", 0.0275, 0.5871, 0.3596], ["H", "2i", 0.0696, 0.8633, 0.3018], ["H", "2i", 0.0644, 0.4707, 0.1753], ["H", "2i", 0.0221, 0.9749, 0.1175], ["H", "2i", 0.1443, -0.029, 0.4862], ["H", "2i", 0.0773, 0.1619, 0.9162], ["H", "2i", 0.1545, 0.5618, 0.8395], ["H", "2i", 0.1671, 0.6784, 0.9255], ["H", "2i", 0.0901, 0.1779, 0.4609], ["H", "2i", 0.2143, 0.73, 0.7353], ["H", "2i", 0.1946, 0.0832, 0.7003], ["H", "2i", 0.2165, 0.8757, 0.1575], ["H", "2i", 0.2782, 0.0712, 0.4016], ["H", "2i", 0.3916, 0.8448, 0.3045], ["H", "2i", 0.4586, 0.0745, 0.5946], ["H", "2i", 0.4438, 0.7441, 0.785], ["H", "2i", 0.4813, 0.6272, 0.6008], ["Al", "2i", 0.079, 0.1465, 0.2196], ["C", "2i", 0.1014, 0.9466, 0.1945], ["C", "2i", 0.1326, 0.6872, 0.826], ["C", "2i", 0.1425, 0.5131, 0.3288], ["C", "2i", 0.1563, 0.0882, 0.4093], ["C", "2i", 0.1636, 0.4471, 0.2258], ["C", "2i", 0.1935, 0.1573, 0.8703], ["C", "2i", 0.2597, 0.1139, 0.7494], ["C", "2i", 0.2711, 0.4833, 0.3913], ["C", "2i", 0.2791, 0.1963, 0.9321], ["C", "2i", 0.3123, 0.3524, 0.1849], ["C", "2i", 0.3332, 0.2844, 0.0763], ["C", "2i", 0.4095, 0.1095, 0.689], ["C", "2i", 0.4201, 0.393, 0.3502], ["C", "2i", 0.4269, 0.1986, 0.8661], ["C", "2i", 0.4403, 0.3283, 0.2463], ["C", "2i", 0.4944, 0.1537, 0.745], ["S", "2i", 0.4973, 0.2688, 0.9551], ["Br", "2i", 0.2412, 0.5659, 0.538]], "relaxed_in": "r²SCAN+rVV10", "starting_structure": "a measured one from the Crystallography Open Database"}, "values": {"sites": {"N": {"Vzz_1e21_V_per_m2": -4.63, "asymmetry": 0.77, "isotope": "14N", "quadrupole_coupling_size_MHz": 2.29, "highest_NQR_line_MHz": 2.15}, "H1": {"Vzz_1e21_V_per_m2": 2.86, "asymmetry": 0.06, "isotope": "2H", "quadrupole_coupling_size_MHz": 0.198, "highest_NQR_line_MHz": 0.152}, "H2": {"Vzz_1e21_V_per_m2": 2.87, "asymmetry": 0.06, "isotope": "2H", "quadrupole_coupling_size_MHz": 0.199, "highest_NQR_line_MHz": 0.152}, "H3": {"Vzz_1e21_V_per_m2": 2.83, "asymmetry": 0.06, "isotope": "2H", "quadrupole_coupling_size_MHz": 0.196, "highest_NQR_line_MHz": 0.15}, "H4": {"Vzz_1e21_V_per_m2": 2.93, "asymmetry": 0.06, "isotope": "2H", "quadrupole_coupling_size_MHz": 0.203, "highest_NQR_line_MHz": 0.155}, "H5": {"Vzz_1e21_V_per_m2": 2.86, "asymmetry": 0.06, "isotope": "2H", "quadrupole_coupling_size_MHz": 0.197, "highest_NQR_line_MHz": 0.151}, "H6": {"Vzz_1e21_V_per_m2": 2.88, "asymmetry": 0.06, "isotope": "2H", "quadrupole_coupling_size_MHz": 0.199, "highest_NQR_line_MHz": 0.153}, "H7": {"Vzz_1e21_V_per_m2": 2.92, "asymmetry": 0.06, "isotope": "2H", "quadrupole_coupling_size_MHz": 0.201, "highest_NQR_line_MHz": 0.154}, "H8": {"Vzz_1e21_V_per_m2": 2.87, "asymmetry": 0.06, "isotope": "2H", "quadrupole_coupling_size_MHz": 0.198, "highest_NQR_line_MHz": 0.152}, "H9": {"Vzz_1e21_V_per_m2": 2.91, "asymmetry": 0.05, "isotope": "2H", "quadrupole_coupling_size_MHz": 0.201, "highest_NQR_line_MHz": 0.153}, "H10": {"Vzz_1e21_V_per_m2": 2.87, "asymmetry": 0.07, "isotope": "2H", "quadrupole_coupling_size_MHz": 0.198, "highest_NQR_line_MHz": 0.152}, "H11": {"Vzz_1e21_V_per_m2": 2.83, "asymmetry": 0.06, "isotope": "2H", "quadrupole_coupling_size_MHz": 0.196, "highest_NQR_line_MHz": 0.15}, "H12": {"Vzz_1e21_V_per_m2": 2.98, "asymmetry": 0.06, "isotope": "2H", "quadrupole_coupling_size_MHz": 0.206, "highest_NQR_line_MHz": 0.157}, "H13": {"Vzz_1e21_V_per_m2": 2.93, "asymmetry": 0.06, "isotope": "2H", "quadrupole_coupling_size_MHz": 0.203, "highest_NQR_line_MHz": 0.155}, "H14": {"Vzz_1e21_V_per_m2": 2.84, "asymmetry": 0.07, "isotope": "2H", "quadrupole_coupling_size_MHz": 0.196, "highest_NQR_line_MHz": 0.15}, "H15": {"Vzz_1e21_V_per_m2": 2.91, "asymmetry": 0.06, "isotope": "2H", "quadrupole_coupling_size_MHz": 0.201, "highest_NQR_line_MHz": 0.154}, "H16": {"Vzz_1e21_V_per_m2": 2.82, "asymmetry": 0.08, "isotope": "2H", "quadrupole_coupling_size_MHz": 0.195, "highest_NQR_line_MHz": 0.15}, "H17": {"Vzz_1e21_V_per_m2": 2.86, "asymmetry": 0.07, "isotope": "2H", "quadrupole_coupling_size_MHz": 0.197, "highest_NQR_line_MHz": 0.151}, "Al": {"Vzz_1e21_V_per_m2": 6.88, "asymmetry": 0.11, "isotope": "27Al", "quadrupole_coupling_size_MHz": 24.4, "highest_NQR_line_MHz": 7.3}, "C1": {"Vzz_1e21_V_per_m2": -2.14, "asymmetry": 0.11}, "C2": {"Vzz_1e21_V_per_m2": -2.26, "asymmetry": 0.08}, "C3": {"Vzz_1e21_V_per_m2": 2.65, "asymmetry": 0.22}, "C4": {"Vzz_1e21_V_per_m2": -1.87, "asymmetry": 0.07}, "C5": {"Vzz_1e21_V_per_m2": 3.02, "asymmetry": 0.13}, "C6": {"Vzz_1e21_V_per_m2": 2.7, "asymmetry": 0.31}, "C7": {"Vzz_1e21_V_per_m2": 3.01, "asymmetry": 0.04}, "C8": {"Vzz_1e21_V_per_m2": -3.53, "asymmetry": 0.41}, "C9": {"Vzz_1e21_V_per_m2": -2.4, "asymmetry": 0.13}, "C10": {"Vzz_1e21_V_per_m2": 1.81, "asymmetry": 0.95}, "C11": {"Vzz_1e21_V_per_m2": -2.36, "asymmetry": 0.57}, "C12": {"Vzz_1e21_V_per_m2": 2.85, "asymmetry": 0.09}, "C13": {"Vzz_1e21_V_per_m2": 2.65, "asymmetry": 0.23}, "C14": {"Vzz_1e21_V_per_m2": -2.47, "asymmetry": 0.15}, "C15": {"Vzz_1e21_V_per_m2": 2.9, "asymmetry": 0.12}, "C16": {"Vzz_1e21_V_per_m2": 2.5, "asymmetry": 0.39}, "S": {"Vzz_1e21_V_per_m2": 16.5, "asymmetry": 0.65, "isotope": "33S", "quadrupole_coupling_size_MHz": 27.7, "highest_NQR_line_MHz": 14.8}, "Br": {"Vzz_1e21_V_per_m2": 74.2, "asymmetry": 0.13, "Vzz_axis": "towards a neighbouring C", "isotope": "79Br", "quadrupole_coupling_size_MHz": 554, "highest_NQR_line_MHz": 278}}}, "ground_state": {"method": "r²SCAN+rVV10", "program": "dft", "energy_above_hull_meV_per_atom": 245, "magnetic_order": "none"}, "notes_on_the_results": {"notes": ["By Löwdin's projections, Br's p orbital along the axis of Vzz holds 1.19 electrons, and the two across it 1.93 each on average. These counts move charge from anions to cations, so they compare only between sites with like neighbours, and to about 0.03 electron. In our tests such counts followed large changes of a gradient, but not always those of about 10%.", "Where the asymmetry is near 1, Vzz's sign and axis say little."]}, "run_times": {"this_property": ["r²SCAN+rVV10 single point with electric field gradients (74 atoms, 4×4×4 k-mesh): 27 s on 16 vCPUs (AMD EPYC).", "r²SCAN+rVV10 single point (74 atoms, 4×4×4 k-mesh): 62 s on 16 vCPUs (AMD EPYC).", "Together these used 24 vCPU-minutes."]}}